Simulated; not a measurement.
{"formula": "La3ScO6", "space_group": "R-3", "property": "electric field gradients and quadrupole couplings", "method": {"name": "r²SCAN", "program": "dft", "known_error": "In our tests on 74 crystals, 83 quadrupole couplings of various elements lay typically 10% from the measured ones, and within 25% four times in five, though small ones can be far off."}, "notes": ["The gradients are for atoms at rest. Vzz is the tensor's principal value of largest size. A coupling is the size of eQVzz/h, for the isotope's tabulated quadrupole moment Q (Stone, IAEA, INDC(NDS)-0833, 2021). A site's number counts its element's sites in the structure's order.", "The remaining notes are on the crystal's structure and ground state.", "The gap in r²SCAN is typically 20 to 30% too narrow, by our tests."], "caution": "The crystal's structure or ground state is in some doubt; see the notes after the results.", "structure": {"cell": {"a": 10.007, "c": 11.429}, "sites": [["La", "18f", 0.0406, 0.2668, 0.2045], ["Sc", "3a", 0, 0, 0], ["Sc", "3b", 0, 0, 0.5], ["O", "18f", 0.0272, 0.1815, 0.8865], ["O", "18f", 0.0308, 0.2025, 0.4056]], "relaxed_in": "r²SCAN", "starting_structure": "a calculated one from the Materials Project"}, "values": {"sites": {"La": {"Vzz_1e21_V_per_m2": -11.2, "asymmetry": 0.28, "isotope": "139La", "quadrupole_coupling_size_MHz": 55.6, "highest_NQR_line_MHz": 11.8}, "Sc1": {"Vzz_1e21_V_per_m2": -1.36, "asymmetry": 0.0, "Vzz_axis": "along c", "isotope": "45Sc", "quadrupole_coupling_size_MHz": 7.23, "highest_NQR_line_MHz": 1.55}, "Sc2": {"Vzz_1e21_V_per_m2": 3.29, "asymmetry": 0.0, "Vzz_axis": "along c", "isotope": "45Sc", "quadrupole_coupling_size_MHz": 17.5, "highest_NQR_line_MHz": 3.75}, "O1": {"Vzz_1e21_V_per_m2": 1.09, "asymmetry": 0.29, "isotope": "17O", "quadrupole_coupling_size_MHz": 0.674, "highest_NQR_line_MHz": 0.199}, "O2": {"Vzz_1e21_V_per_m2": 1.31, "asymmetry": 0.36, "isotope": "17O", "quadrupole_coupling_size_MHz": 0.814, "highest_NQR_line_MHz": 0.238}}}, "ground_state": {"method": "r²SCAN", "program": "dft", "energy_above_hull_meV_per_atom": 44, "magnetic_order": "none"}, "notes_on_the_results": {"notes": ["The remaining notes are on the crystal's structure and ground state.", "Learned potentials relaxed some other structures of this formula and put them higher, and DFT didn't calculate them, so one may still be lower."]}, "run_times": {"this_property": ["r²SCAN single point with electric field gradients (20 atoms, 128 k-points): 7 s on 16 vCPUs (AMD EPYC)."]}}